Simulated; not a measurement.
{"formula": "CsNdO2", "space_group": "P6_3/mmc", "property": "electronic permittivity and Born charges", "method": {"name": "HSE06 perturbation theory, with the ions held, on the structure from r²SCAN", "program": "our DFT code", "known_error": "In our tests of HSE06 on 19 crystals without moments, the electronic permittivity was typically 2% from the measured one, and at worst 35% too low, but no tested crystal had 4f in the core."}, "notes": ["The indices and the reflectance, at normal incidence, hold well below the gap and above the vibrations, and the polarisability is by Clausius and Mossotti's relation. A single permittivity is a mean over directions, and the single index and the reflectance follow from the mean electronic permittivity. The principal indices are listed lowest first, and the birefringence is their spread.", "Tensors have x along a and y in the plane of a and b, and a Born tensor is that of the atom at its site's listed position, with a row for each direction of the field.", "The structure's stability wasn't tested in HSE06.", "The remaining notes are on the crystal's structure and ground state.", "Nd is calculated as trivalent, with its 4f electrons held in the core, so their moment and levels are left out. Its PAW file is pslibrary's, regenerated with an added f projector that was set by agreement with VASP.", "The gap in r²SCAN is usually too narrow, but the 4f levels that are left out, above all Pr's and Tb's, can really lie inside a wide gap, and make the real one narrower still."], "caution": "Some of these results are doubtful; see the notes after them.", "structure": {"cell": {"a": 3.684, "c": 13.791}, "sites": [["Cs", "2c", "1/3", "2/3", 0.25], ["Nd", "2a", 0, 0, 0], ["O", "4f", "1/3", "2/3", 0.5855]], "relaxed_in": "r²SCAN", "starting_structure": "a measured one from the Crystallography Open Database"}, "values": {"electronic_permittivity": 3.7, "refractive_index": 1.92, "principal_refractive_indices": [1.877, 1.947, 1.947], "birefringence": 0.07, "reflectance_below_the_gap": 0.1, "electronic_polarisability_Å3_per_formula_unit": 9.17, "electronic_permittivity_tensor": [[3.79, 0, 0], [0, 3.79, 0], [0, 0, 3.52]], "born_charges_e": [{"site": "Cs", "mean": 1.35, "tensor": [[1.1, 0, 0], [0, 1.1, 0], [0, 0, 1.87]]}, {"site": "Nd", "mean": 3.88, "tensor": [[4.37, 0, 0], [0, 4.37, 0], [0, 0, 2.89]]}, {"site": "O", "mean": -2.62, "tensor": [[-2.73, 0, 0], [0, -2.73, 0], [0, 0, -2.38]]}]}, "ground_state": {"method": "r²SCAN", "program": "our DFT code", "energy_above_hull_meV_per_atom": 0, "magnetic_order_without_4f_moments": "none"}, "notes_on_the_results": {"notes": ["The field's k-mesh was a little too coarse. So HSE06's response is corrected by two thirds of the change that r²SCAN shows from that mesh to a converged one, since HSE06's electronic permittivity changed by about that share in our tests. Uncorrected, the mean electronic permittivity is 3.67.", "The remaining notes are on the crystal's structure and ground state.", "Only estimates put some other structures of this formula higher, so one may still be lower. They rest partly on a stored DFT result in VASP's r²SCAN, shifted by a fit to the scale of our DFT code's r²SCAN, and partly on a structure that a learned potential relaxed, and DFT didn't."]}, "run_times": {"this_property": ["Our DFT code, HSE06 single point (8 atoms, 32 k-points): 21 s on 16 vCPUs (AMD EPYC).", "Our DFT code, HSE06 DFPT permittivity and Born charges with their ground state (8 atoms, 32 k-points): 2.1 min on 16 vCPUs (AMD EPYC).", "Our DFT code, r²SCAN DFPT permittivity and Born charges with their ground state, 2 runs (8 atoms): 30 s (32 k-points) and 83 s (72 k-points, 72-point k-mesh for the field's response in a reduced basis, 200-point k-mesh for the sum of the electric susceptibility) on 4 vCPUs (AMD EPYC).", "Together these used 47 vCPU-minutes."]}}